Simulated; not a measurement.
{"formula": "Mg2Ru5GeSi2", "space_group": "P4/mbm", "property": "relaxed structure and formation energy", "method": {"name": "r²SCAN", "program": "dft", "known_error": "On alloys and other crystals with few anions or none in our tests, it missed measured formation enthalpies by 0.05 eV per atom and volumes by 1.5% on average. Its competing phases and elements may have used any of our builds. Put on one zero, their energies agreed within 0.13 meV per atom in nine of ten, but about one magnetic run in fifty ended in another state."}, "notes": ["A learned potential took the relaxation's first steps, and DFT finished it. No distortion of lower symmetry was looked for, except any that an order of spins or orbitals brings, so the crystal may be unstable against one.", "The hull is built from a list of measured and predicted phases of these elements, in the same method. Most of those were relaxed by a learned potential and then loosely by DFT, which in a few left the potential's cell as it was.", "In our tests the cohesive energies of 22 transition metals missed by 0.4 eV per atom on average, and a compound carries its elements' errors in proportion.", "The states at the Fermi level are averaged over about 0.1 eV.", "A label such as Ru1 counts that element's sites, in the structure's order.", "Our list of phases has no other structure of this formula, so none was compared."], "caution": "Some of these results are doubtful; see the notes after them.", "values": {"formation_energy_eV_per_atom": -0.376, "energy_above_hull_meV_per_atom": 53, "cohesive_energy_eV_per_atom": 5.19, "band_gap_eV": 0.0, "states_at_fermi_level_per_eV_per_atom": 0.45, "unenhanced_sommerfeld_coefficient_mJ_per_K2_per_mol_of_atoms": 1.07, "density_g_per_cm3": 7.83, "volume_Å3_per_atom": 14.47, "magnetic_order": "antiferromagnetic", "kind_of_order_is_decided_in_this_method": false, "net_moment_μB_per_formula_unit": 0.0, "dimensions_of_bonding": 3, "is_polar": false, "nearest_neighbours_Å": {"Ru–Si": 2.35, "Ru–Ge": 2.55, "Mg–Si": 2.74}, "neighbours": {"Mg": "3 Si (1 at 2.74 and 2 at 2.92 Å), 10 Ru (2 at 2.78, 4 at 2.95 and 4 at 3.10 Å) and 2 Mg at 3.10 Å", "Ru1": "4 Si at 2.36 Å, 4 Mg at 2.78 Å and 6 Ru (4 at 3.02 and 2 at 3.10 Å)", "Ru2": "2 Si at 2.35 Å, 2 Ge at 2.55 Å, 6 Ru at 2.86 to 3.16 Å and 4 Mg (2 at 2.95 and 2 at 3.10 Å)", "Ge": "8 Ru at 2.55 Å [cube]", "Si": "6 Ru (4 at 2.35 and 2 at 2.36 Å) and 3 Mg (1 at 2.74 and 2 at 2.92 Å)"}, "shortest_distances_of_other_pairs_Å": {"Ge–Ge": 3.1, "Si–Si": 3.1, "Mg–Ge": 3.59, "Ge–Si": 3.79}, "lowest_mixture_of_other_formulas": [{"formula": "MgRu4Si3", "space_group": "P4/mmm", "share_of_atoms": 0.533, "formation_energy_eV_per_atom": -0.582, "structure_is_from": "Alexandria"}, {"formula": "MgRuGe", "space_group": "P4/nmm", "share_of_atoms": 0.3, "formation_energy_eV_per_atom": -0.371, "structure_is_from": "OQMD"}, {"formula": "Ru", "share_of_atoms": 0.111}, {"formula": "Mg3Ru2", "space_group": "P4_132", "share_of_atoms": 0.056, "formation_energy_eV_per_atom": -0.138, "structure_is_from": "the Materials Project"}], "energy_above_that_mixture_meV_per_atom": 53}, "structure": {"cell": {"a": 9.664, "c": 3.099}, "sites": [["Mg", "4g", 0.1689, 0.6689, 0], ["Ru", "2c", 0, 0.5, 0.5], ["Ru", "8j", 0.0732, 0.1957, 0.5], ["Ge", "2a", 0, 0, 0], ["Si", "4g", 0.3695, 0.8695, 0]], "relaxed_in": "r²SCAN", "before_relaxation": {"source": "a calculated one from the Alexandria database", "space_group": "P4/mbm", "cell": {"a": 9.758, "c": 3.115}, "sites": [["Mg", "4g", 0.1697, 0.6697, 0], ["Ru", "2c", 0, 0.5, 0.5], ["Ru", "8j", 0.0719, 0.1967, 0.5], ["Ge", "2a", 0, 0, 0], ["Si", "4g", 0.3696, 0.8696, 0]]}}, "notes_on_the_results": {"notes": ["The formation energy is relative to hcp Mg, hcp Ru, diamond Ge and diamond Si.", "The magnetic order is undecided, since the lowest states are too close to rank with confidence. DFT often gives a metal weak moments that the real one lacks, so this one's may not be real."]}, "run_times": {"relaxation_and_ground_state": ["The learned potential PET-MAD, first guess at the structure, which DFT may not use (20 atoms): 10 s on 4 vCPUs (AMD EPYC).", "r²SCAN single point, 4 runs (20 atoms): from 35 s (108 k-points, light settings) to 65 s (108 k-points, spin-polarised, light settings) on 4 vCPUs (Intel Xeon), summing to 3.3 min.", "r²SCAN single point, 26 runs (spin-polarised): from 15 s (20 atoms, 108 k-points, light settings) to 59 s (20 atoms, 320 k-points) on 16 vCPUs, summing to 15 min.", "r²SCAN relaxation, 3 runs (spin-polarised): from 47 s (20 atoms, 126 k-points, 5 steps) to 2.3 min (40 atoms, 160 k-points, 4 steps) on 16 vCPUs (Intel Xeon), summing to 4.7 min.", "r²SCAN single point, 12 runs (spin-polarised, light settings): from 63 s to 3.7 min (both of those: 20 atoms, 108 k-points) on 16 vCPUs, summing to 29 min.", "r²SCAN single point with band energies (40 atoms, 160 k-points, bands at 66 k-points, spin-polarised): 66 s on 16 vCPUs (AMD EPYC).", "Together these used 13 vCPU-hours."]}}